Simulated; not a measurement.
{"formula": "Nb3Ge", "space_group": "Pm-3n", "property": "relaxed structure and ground state", "method": {"name": "PBE0", "program": "dft", "in_general": "The crystal is relaxed with density functional theory in a plane-wave PAW code, using PBE0, a hybrid functional with a quarter of exact exchange, with spin. DFT starts from a learned potential's guess (PET-MAD or PET-OMat) where that lies near the starting structure, and from the starting structure too where the guess goes far. A few collinear magnetic orders are tried wherever a moment survives, and the relaxation keeps the starting symmetry unless such an order lowers it. All this is at 0 K, for perfectly ordered crystals, without zero-point energy, spin–orbit coupling, a Hubbard U or long-range dispersion forces. Here r²SCAN relaxes each crystal first and searches its magnetic orders. PBE0 then relaxes it again on a coarser k-mesh, and its energy is corrected to the usual mesh by the change that r²SCAN shows between the two. In HSE06, where we tested it, that leaves an error of about 2 meV per atom in an insulator, and up to 20 in a metal. Where both functionals give a crystal no moments and a gap of over 0.15 eV, and r²SCAN shows that the coarser mesh displaces its structure, that is corrected in the same way."}, "notes": ["PBE0 began from r²SCAN's result, and ran on a coarser k-mesh. Its energy is corrected to the usual mesh by the change that r²SCAN shows between the two, which in a metal leaves it uncertain by 5 to 20 meV per atom."], "values": {"volume_Å3_per_atom": 16.84, "density_g_per_cm3": 8.66, "formation_energy_eV_per_atom": -0.398, "band_gap_eV": 0.0, "magnetic_order": "none"}, "structure": {"cell": {"a": 5.126}, "sites": [["Nb", "6c", 0.25, 0, 0.5], ["Ge", "2a", 0, 0, 0]], "relaxed_in": "PBE0", "starting_structure": "a calculated one from the Materials Project", "before_relaxation": {"space_group": "Pm-3n", "cell": {"a": 5.172}, "sites": [["Nb", "6c", 0.25, 0, 0.5], ["Ge", "2a", 0, 0, 0]]}}, "notes_on_the_results": {"notes": ["Relaxed Nb₃Ge: space group Pm-3n, 8 atoms in the primitive cell, 16.84 Å³ per atom, 8.66 g/cm³", "Neighbours: Nb has 10 Nb (2 at 2.56 and 8 at 3.14 Å) and 4 Ge at 2.87 Å. Ge has 12 Nb at 2.87 Å [icosahedron].", "Formation energy: −0.398 eV per atom, from bcc Nb (space group Im-3m) and Ge (space group Fd-3m).", "Magnetism: no moments. r²SCAN gives moments, which didn't survive in PBE0. Weak ones can be lost as a run starts, so that isn't certain.", "r²SCAN had relaxed the crystal to 17.04 Å³ per atom.", "Band gap (PBE0): none, so it is a metal."]}, "run_times": {"this_calculation": ["r²SCAN single point, 10 runs: from 4 s (8 atoms, 5×5×5 k-mesh) to 34 s (16 atoms, 128 k-points, spin-polarised, light settings) on 4 vCPUs (Intel Xeon), summing to 2.4 min.", "r²SCAN single point, 2 runs (16 atoms, 128 k-points, spin-polarised, light settings): 6 to 9 s each on 16 vCPUs.", "r²SCAN relaxation (8 atoms, 7×7×7 k-mesh, spin-polarised, 4 steps): 6 s on 16 vCPUs (AMD EPYC).", "PBE0 single point, 3 runs (8 atoms, 5×5×5 k-mesh): from 24 s to 69 s (spin-polarised) on 16 vCPUs, summing to 2.6 min.", "PBE0 relaxation (8 atoms, 5×5×5 k-mesh, 5 steps): 96 s on 16 vCPUs (Intel Xeon).", "Together these used 83 vCPU-minutes."]}}